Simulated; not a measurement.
{"material": "amorphous Al₅₄B₄₆ oxide", "nominal_atomic_percent": {"Al": 21.6, "B": 18.4, "O": 60.0}, "how_its_cells_were_made": "The learned potential PET-MAD-S 1.6 cooled 6 melts of about 100 atoms (starting temperature 3200 to 3500 K) at 89 to 97 K/ps, with its pressure corrected to DFT's, to 45% of their starting temperature, and then to 300 K in a few ps. VASP, in r²SCAN+rVV10 without spin, then relaxed each glass's atoms and volume at 0 K. Springs kept the hot anions from pairing. So fast a quench leaves more disorder than a real glass has, and the composition may really crystallise or unmix.", "cell": "Number 5 of 6. One cell's values scatter about the glass's.", "atoms_in_the_cell": {"Al": 22, "B": 18, "O": 60}, "structure": {"method": "A learned potential's quench, last relaxed in r²SCAN+rVV10 by our DFT code.", "cubic_cell_side_angstrom": 10.243, "positions_angstrom": {"Al": [[3.67, 6.93, 5.53], [1.77, 1.93, 9.89], [7.2, 7.09, 8.01], [1.14, 9.05, 9.99], [0.53, 0.8, 7.83], [7.84, 4.06, 1.8], [4.15, 7.71, 8.6], [4.28, 0.92, 1.05], [4.65, 1.79, 8.45], [9.88, 6.29, 6.48], [7.64, 7.4, 2.45], [0.3, 2.9, 1.78], [9.46, 3.79, 4.58], [3.81, 9.79, 3.99], [9.74, 4.43, 9.35], [4.85, 3.06, 2.82], [0.89, 6.48, 4.06], [0.73, 9.0, 5.2], [2.25, 3.45, 4.33], [2.61, 3.37, 7.24], [1.57, 0.23, 2.55], [5.57, 6.29, 1.12]], "B": [[5.85, 8.37, 4.09], [4.02, 4.96, 9.15], [5.54, 8.69, 0.64], [5.29, 3.49, 0.49], [7.21, 3.16, 9.03], [8.89, 1.0, 2.57], [6.4, 0.46, 2.98], [8.37, 8.89, 6.31], [6.18, 9.6, 7.48], [9.34, 7.16, 9.77], [0.03, 5.62, 1.48], [3.92, 1.53, 5.58], [8.58, 2.3, 7.07], [6.79, 4.11, 4.52], [2.38, 8.87, 7.53], [5.99, 5.39, 6.43], [0.02, 8.38, 2.3], [3.5, 5.61, 3.14]], "O": [[5.7, 9.66, 3.57], [9.86, 5.48, 4.86], [6.35, 5.64, 7.73], [1.06, 8.96, 1.53], [8.09, 3.81, 9.88], [10.06, 0.44, 2.95], [3.97, 2.25, 6.79], [9.38, 9.47, 5.69], [8.46, 7.51, 6.76], [8.87, 2.2, 1.87], [10.18, 8.07, 9.28], [6.3, 8.07, 1.57], [5.81, 8.28, 7.92], [6.96, 7.64, 4.07], [9.04, 2.79, 5.9], [9.15, 1.25, 7.69], [4.18, 2.78, 1.08], [0.79, 0.43, 9.54], [9.11, 7.99, 1.73], [7.73, 0.33, 2.92], [5.56, 1.41, 2.54], [0.96, 6.12, 2.26], [8.02, 7.09, 9.52], [3.54, 6.09, 8.66], [3.37, 10.24, 2.28], [9.86, 5.22, 7.83], [5.61, 3.55, 4.29], [3.3, 8.07, 6.89], [2.0, 9.77, 4.24], [7.24, 9.61, 6.6], [4.56, 8.09, 4.52], [7.0, 4.91, 5.61], [0.65, 3.21, 3.61], [9.96, 5.97, 0.14], [2.71, 6.29, 4.13], [4.85, 7.64, 10.24], [6.16, 3.65, 1.59], [0.98, 7.29, 5.81], [7.9, 3.9, 3.68], [0.21, 8.09, 3.63], [4.93, 4.9, 0.0], [7.47, 2.87, 7.74], [1.6, 1.71, 1.5], [2.03, 4.18, 5.87], [2.59, 8.74, 8.91], [4.75, 5.7, 5.98], [4.32, 0.28, 5.51], [1.44, 9.69, 6.96], [3.34, 2.09, 4.44], [3.44, 1.21, 9.65], [7.23, 5.82, 1.76], [5.6, 0.43, 7.96], [5.43, 9.98, 0.43], [4.39, 6.23, 2.4], [3.32, 4.24, 3.12], [5.91, 2.79, 9.51], [9.58, 4.51, 1.86], [1.53, 2.24, 8.0], [0.65, 3.38, 10.22], [3.61, 3.75, 8.66]]}}, "density": {"method": "The volume that VASP's r²SCAN+rVV10 gave after the learned potential's quench.", "known_error": "It was 4% from the measured density (root mean square) in 45 oxide glasses and dense films.", "g_per_cm3": 2.7}, "thermal_conductivity": {"method": "Calculated by the harmonic theory of Allen and Feldman, in r²SCAN+rVV10 without spin, by our plane-wave PAW DFT code. That relaxed the cell's atoms again at its volume, to 0.003 eV/Å, and found its force constants by perturbation theory, at 500 eV and Γ. They were interpolated to 4×4×4 wavevectors, with the long-ranged forces of the Born charges. A mode's diffusivity sums its couplings to the others by the heat flux, and we gave that sum's delta function a Gaussian's standard deviation of 1.7 meV, which is four spacings of the lower half of the modes. The modes have Bose–Einstein statistics, and the structure is frozen at every temperature. Anharmonicity, the long free paths of sound waves, any electrons' heat and a film's interfaces are left out.", "known_error": "It usually reads low, and it failed its check on films. For about 55 bulk oxide glasses at room temperature, it gave a median 0.8 of the measured value, and 0.65 to 1.1 for eight in ten. About a quarter of those were measured as diffusivities, which we multiplied by our own heat capacities. For 19 oxide and nitride films the median was 0.8 too, but that range was 0.5 to 1.6, and it predicted the changes between one laboratory's films no better than assuming none. In–Zn and In–Ga–Zn oxides read 0.45 to 0.75, and no oxide of Hf or Zr could be checked. Other temperatures are nearly unchecked, and the cold values can be much lower still, as Si₃N₄'s was at 100 K.", "at_300_k_w_per_m_k": 1.09, "along_x_y_and_z_at_300_k_w_per_m_k": [1.15, 0.982, 1.13], "by_temperature_w_per_m_k": {"100 K": 0.469, "150 K": 0.699, "200 K": 0.869, "250 K": 0.994, "300 K": 1.09, "400 K": 1.21, "500 K": 1.28, "600 K": 1.33}}, "dielectric_response": {"method": "Perturbation theory in r²SCAN+rVV10 by our DFT code, on a shifted 2×2×2 mesh, with the ions' part from the harmonic modes at Γ. One soft mode can dominate that part in a cell.", "known_error": "These weren't themselves checked against measurements. In 356 oxide cells both constants were a median 2% above those of a method in VASP, whose static constant erred by about 25% against measured oxides. That one was 1.6 to 1.8 times too high for five of nine films with much La or Zr, and only 0.4 to 0.6 of the four highest measured constants, those of Nb₂O₅, SrTa₂O₆, LaLuO₃ and a bismuth borate.", "electronic_dielectric_constant": 2.6, "static_dielectric_constant": 6.77, "mean_born_charges_e": {"Al": 2.83, "B": 2.24, "O": -1.71}}, "run_times": ["r²SCAN+rVV10 relaxation, perturbation theory with a field and Allen–Feldman sums in our DFT code (100 atoms): 282 s on 16 vCPUs (AMD EPYC)."]}